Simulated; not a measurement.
{"formula": "AgGe2AsSe6", "space_group": "C2/c", "property": "lattice thermal conductivity", "of": {"temperature_K": 600}, "method": {"name": "the phonons' Boltzmann equation with three-phonon, four-phonon and isotope scattering, and wave-like tunnelling between branches, on forces from r²SCAN+rVV10", "program": "The DFT code, phono3py 4.13 and FourPhonon 1.3, with our own scripts for the force constants", "known_error": "In our tests near 300 K, some in PBEsol, crystals that were too anharmonic for this method or had imaginary modes came out at 0.3 to 4 times the measured value."}, "notes": ["The crystal is taken as perfectly ordered, and any mixing of its elements on one kind of site, as in a solid solution, would usually lower the conductivity, and greatly if their masses differ widely.", "Wavevectors q are in the reciprocal axes of the conventional cell.", "The remaining notes are on the crystal's structure and ground state.", "r²SCAN+rVV10 puts Cu's and Ag's filled d levels too high, so such a compound's gap is typically 0.6 to 1.1 eV too narrow, and can close."], "caution": "Some of these results are doubtful; see the notes after them.", "values": {"conductivity_W_per_m_K": null}, "structure": {"cell": {"a": 13.28, "b": 11.131, "c": 7.189, "beta": 109.12}, "sites": [["Ag", "4e", 0, 0.2207, 0.25], ["Ge", "8f", 0.2155, 0.4075, 0.1955], ["As", "4e", 0, 0.766, 0.25], ["Se", "8f", 0.0993, 0.0923, 0.6166], ["Se", "8f", 0.1343, 0.4442, 0.448], ["Se", "8f", 0.1524, 0.2099, 0.1102]], "relaxed_in": "r²SCAN+rVV10", "starting_structure": "a calculated one from the Alexandria database"}, "ground_state": {"method": "r²SCAN+rVV10", "program": "dft", "energy_above_hull_meV_per_atom": 71, "magnetic_order": "none"}, "notes_on_the_results": {"notes": ["The conductivity isn't settled, since at 600 K the calculated widths of its phonons are on average 15.6% of their frequencies, counting none as over 100%, and we trust this perturbation theory only up to 8%. Without four-phonon scattering, whose calculated rates are unsure once they are so high, the mean width would be 7.9%. The fitted force constants give no imaginary phonon.", "The solution itself came to 0.33 W/(m K), as a mean over directions. That and the figures below may be far off, and count as no values. In our tests, crystals that were too anharmonic mostly came out at 0.4 to 0.9 times their measured conductivities, but CuI at 4 times. The force constants were fitted to the forces in 70 randomly displaced supercells, with Born charges found by perturbation theory with r²SCAN.", "By direction, the solution came to 0.36 W/(m K) along a, 0.22 along b and 0.39 along c.", "The heat capacity is 1.63 MJ/(m³ K). In displacements as large as classical thermal motion's, the cubic forces are 26% of the harmonic ones. The strongest bonds set that figure, which says little of a loosely held atom. Over all the modes, most of which carry little heat, the phonons' widths are on average 15.6% of their frequencies, and would be 7.9% without four-phonon scattering. Four-phonon collisions make 40% of the scattering of those that carry the heat.", "Half of the heat is carried by phonons below 36 cm⁻¹, and nine tenths below 178, in a spectrum that reaches 290. Half is carried by free paths of over 0.81 nm, in modes that hold 1.6% of the heat capacity. Half is carried by phonons that are faster than 1.2 km/s, and half by those that live longer than 0.76 ps. These medians follow whichever modes still carry the heat, so more scattering can raise them.", "By frequency, in steps of 25 cm⁻¹ from zero, the shares of the heat are 44, 15, 13, 6, 5, 3, 4, 3, 1 and 2%, with 4% above 250. By branch, counted from the lowest at each wavevector, the first 6 carry 20, 21, 4, 4, 2 and 1%, and the other 54 together 48%.", "These are the 8 modes with the largest shares of the heat on this mesh of 350 wavevectors, each with its number of equivalent wavevectors, its frequency, speed and lifetime, and their joint share: branch 2 at q = (1/5, 0, 0), ×2, 10 cm⁻¹, 1.9 km/s, 16 ps, 3.8%; branch 2 at q = (0, 0, 1/7), ×2, 15 cm⁻¹, 2.1 km/s, 9.4 ps, 3.7%; branch 1 at q = (1/5, 1/5, 0), ×4, 13 cm⁻¹, 1.7 km/s, 8.7 ps, 3.3%; branch 2 at q = (0, 1/5, 1/7), ×4, 17 cm⁻¹, 2.0 km/s, 4.8 ps, 2.6%; branch 1 at q = (0, 0, 1/7), ×2, 13 cm⁻¹, 1.7 km/s, 9.9 ps, 2.5%; branch 1 at q = (1/5, 0, −1/7), ×2, 10 cm⁻¹, 1.5 km/s, 12 ps, 2.3%; branch 1 at q = (0, 1/5, 1/7), ×4, 16 cm⁻¹, 1.5 km/s, 6.5 ps, 2.1%; branch 2 at q = (0, 1/5, 0), ×2, 11 cm⁻¹, 1.8 km/s, 7.5 ps, 1.9%. The modes nearest Γ also stand for the longer waves that the mesh misses, so their shares, and those of the lowest frequencies, depend on the mesh. The four-phonon rates are sampled at random, so the lifetime and share of a mode that is scattered mostly that way can be far off.", "It would be 31% higher without four-phonon scattering, the same with one isotope of each element, and the same by relaxation times, which treat every collision as resisting the flow. Tunnelling between modes gives 67% of it, or 0.22 W/(m K), which is left out of the shares of the heat above. Tunnelling isn't calculated again for any figure in grains, with one isotope or without four-phonon scattering. Our own correction for the longest sound waves, which phono3py's mesh samples poorly, gives 5% of the conductivity. In grains of 100 nm, whose walls scatter every phonon, it is 0.32 W/(m K), or 97% as much.", "At 600 K its phonons are strongly damped. Heat then also shifts their frequencies, which is left out, and can change the value by a third or more.", "A separate calculation of its harmonic spectrum, by frozen waves, found no imaginary mode at its own wavevectors."]}, "run_times": {"this_property": ["Drawing of randomly displaced supercells: 2 s on 4 vCPUs (AMD EPYC).", "r²SCAN+rVV10 single point, 74 runs: from 28 s (60 atoms, 4 k-points) to 4.5 min (100 atoms, 4 k-points) on 16 vCPUs, summing to 1.9 h.", "r²SCAN DFPT permittivity and Born charges with their ground state (20 atoms, 48 k-points, 384-point k-mesh for the field's response in a reduced basis): 18 min on 32 vCPUs (AMD EPYC).", "phono3py and FourPhonon, phonon Boltzmann transport with three-phonon scattering and randomly sampled four-phonon processes, after a fit of force constants to given forces (20 atoms, 350 three-phonon q-points): 5.7 min on 16 vCPUs (Intel Xeon).", "Together these used 41 vCPU-hours."]}}